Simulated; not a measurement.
{"formula": "C9H11NO6S", "space_group": "P-1", "property": "refractive index and optical absorption", "method": {"name": "r²SCAN+rVV10 by independent particles, moved to HSE06's gap, without excitons, local fields, phonons or spin–orbit coupling", "program": "dft", "known_error": "In our tests on three crystals of molecules or rare-gas atoms the refractive index was 6 to 9% too high, partly because their relaxed cells are denser than the measured ones."}, "notes": ["Local fields, which are strong in a molecule or a molecular ion, would lower the index most along its bonds, and can halve the birefringence, though they hardly changed a carbonate's.", "The onsets rest on HSE06's gap, which is too narrow in such crystals, and leave out excitons, which lower a real edge and so take back much of that error, or reverse it. In our two tests, that gap lay 0.3 and 0.4 eV above the measured edge of absorption.", "Coordinates of k are in the reciprocal axes of the conventional cell.", "The remaining notes are on the crystal's structure and ground state.", "In a crystal of molecules, the gap in r²SCAN+rVV10 was typically 35 to 45% narrower than by G₀W₀ in our tests."], "values": {"refractive_index_at_long_wavelengths": 1.79, "electronic_permittivity": 3.22, "refractive_index_at_589_nm": 1.86, "refractive_index_at_589_nm_by_polarisation": {"at 9° from a": 1.59, "at 12° from b": 1.92, "at 29° from c": 2.05}, "birefringence_at_long_wavelengths": 0.395, "birefringence_at_589_nm": 0.466, "abbe_number": 13, "onset_of_direct_absorption_at_1_per_μm_eV": 3.16, "onset_above_band_gap_eV": 0.09, "onset_of_direct_absorption_at_10_per_μm_eV": 3.33, "direct_absorption_at_589_nm_per_μm": 0, "efficiency_of_an_ideal_solar_cell_0.5_μm_thick_by_direct_absorption_percent": 2.6}, "structure": {"cell": {"a": 6.453, "b": 8.016, "c": 10.714, "alpha": 100.18, "beta": 102.31, "gamma": 106.64}, "sites": [["C", "2i", 0.0327, 0.195, 0.2474], ["C", "2i", 0.0575, 0.3662, 0.2275], ["C", "2i", 0.1025, 0.1775, 0.3733], ["C", "2i", 0.1979, 0.3302, 0.4817], ["C", "2i", 0.2225, 0.5016, 0.4556], ["C", "2i", 0.2704, 0.3203, 0.6129], ["C", "2i", 0.3219, 0.6612, 0.5593], ["C", "2i", 0.364, 0.476, 0.7126], ["C", "2i", 0.3898, 0.6454, 0.6869], ["H", "2i", 0.0037, 0.3904, 0.1316], ["H", "2i", 0.0408, 0.9194, 0.8373], ["H", "2i", 0.0875, 0.0455, 0.3904], ["H", "2i", 0.1582, 0.6333, 0.3084], ["H", "2i", 0.1832, 0.262, 0.9217], ["H", "2i", 0.257, 0.191, 0.6336], ["H", "2i", 0.2809, 0.1553, 0.0142], ["H", "2i", 0.4242, 0.4715, 0.8139], ["H", "2i", 0.4186, 0.9184, 0.6066], ["H", "2i", 0.4629, 0.698, 0.0466], ["H", "2i", 0.4653, 0.7663, 0.7671], ["O", "2i", 0.0881, 0.7674, 0.1959], ["O", "2i", 0.2327, 0.9488, 0.0552], ["O", "2i", 0.3062, 0.6682, 0.0639], ["O", "2i", 0.3179, 0.2683, 0.9875], ["O", "2i", 0.3452, 0.8176, 0.5259], ["O", "2i", 0.4919, 0.9301, 0.25], ["N", "2i", 0.1502, 0.5107, 0.3288], ["S", "2i", 0.2808, 0.8399, 0.1454]], "relaxed_in": "r²SCAN+rVV10", "starting_structure": "a measured one from the Crystallography Open Database"}, "ground_state": {"method": "r²SCAN+rVV10", "program": "dft", "energy_above_hull_meV_per_atom": 162, "magnetic_order": "none"}, "notes_on_the_results": {"notes": ["Every transition is moved up by 0.72 eV, which makes the least direct gap 3.16 eV, as in HSE06. The band gap in HSE06 is 3.07 eV, and without phonons nothing is absorbed between the two.", "The transition across r²SCAN+rVV10's least direct gap, at a point near k = (0.25, 0.07, −0.25), is weak: its Kane energy 2|p|²/m is 0.05 eV, as a mean over polarisations. The first transition at that point whose mean Kane energy is 1 eV or more lies 1.29 eV higher.", "Some polarisation reaches 1 per μm at 3.16 eV, and each has done so by 4.14 eV. But they don't all reach it at once until 5.33 eV.", "Up to 10 eV, the mean ε₂, smoothed by 0.1 eV, has 5 peaks, of which the lowest in energy and the most prominent are 1.5 at 3.4 eV, 7.3 at 4.8 eV, 4.2 at 5.8 eV and 1.4 at 7.0 eV.", "Sunlight (AM1.5G) offers 1.5 mA/cm² above the band gap of 3.07 eV, of which a film 500 nm thick on a mirror, with no reflection at its front, absorbs 1.0 by direct transitions. With only the radiative loss of a perfect absorber with that gap, a film's efficiency would be 2.6%.", "The remaining notes are on the crystal's structure and ground state.", "Its volume ends 6% smaller than in the measured structure from which it began. The calculation leaves out thermal and zero-point expansion."]}, "run_times": {"this_property": ["HSE06 single point with band energies (56 atoms, 24 k-points, bands at 7 k-points): 31 s on 32 vCPUs (Intel Xeon).", "r²SCAN+rVV10 single point with independent-particle optics (56 atoms, 40 k-points, 222 bands, k·p interpolation between the k-points): 78 s on 16 vCPUs (Intel Xeon).", "r²SCAN+rVV10 single point with independent-particle optics (56 atoms, 40 k-points, 1 k-point for the optics, 71 empty bands): 38 s on 16 vCPUs (Intel Xeon).", "Together these used 47 vCPU-minutes."]}}